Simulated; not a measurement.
{"formula": "SrNi2Ga2", "space_group": "P4/nmm", "property": "optical response and colour of a metal", "method": {"name": "r²SCAN", "program": "dft", "known_error": "In our tests on 21 metals, its reflectance near 633 nm missed the measured one by 4 percentage points in the median, but by 19 to 28 in copper, TiN and AuAl₂, and in an earlier test by 38 in VN."}, "notes": ["The spectrum is that of independent particles, without local fields or spin–orbit coupling. The free electrons' damping isn't calculated, but taken as 0.1 eV. The transitions between bands are smeared by 0.1 eV, and their lifetimes, which would smooth peaks and dips, are left out.", "A reflectance is a flat surface's at normal incidence, and the colour is that of its mirror reflection in daylight. They and ε are means over polarisations. The film is free-standing and has that mean ε, and the sunlight is AM1.5G. The sphere is far smaller than the wavelength, and a value for a range is a mean over photon energy.", "The lowest plasmon is taken as the first energy at which ε₁ rises through zero with an ε₂ under 2, or under 5 if that zero is sharp. The strongest peak of energy loss can lie far higher. Over 8 eV ε₁ often grazes zero, so the plasmon can be many eV wide, and another zero could have counted. Its energy hasn't been tested against measurement."], "caution": "The crystal's structure or ground state is in some doubt; see the notes after the results.", "structure": {"origin_choice": 2, "cell": {"a": 4.253, "c": 9.731}, "sites": [["Sr", "2c", 0.25, 0.25, 0.2434], ["Ni", "2a", 0.75, 0.25, 0], ["Ni", "2c", 0.25, 0.25, 0.6265], ["Ga", "2b", 0.75, 0.25, 0.5], ["Ga", "2c", 0.25, 0.25, 0.8838]], "relaxed_in": "r²SCAN", "starting_structure": "a calculated one from the Open Quantum Materials Database"}, "values": {"unscreened_plasma_energy_of_free_electrons_eV": 4.53, "least_unscreened_plasma_energy_over_polarisations_eV": 3.15, "polarisation_of_plasmon_and_onset": "across c", "lowest_plasmon_eV": 12.61, "interband_onset_eV": null, "reflectance_percent": {"450 nm": 53, "550 nm": 62, "633 nm": 65, "650 nm": 66}, "permittivity_at_633_nm": {"ε1": -9.6, "ε2": 13}, "interband_ε2": {"0.5 eV": 91, "0.75 eV": 52, "1 eV": 32, "1.25 eV": 25, "1.5 eV": 20, "2 eV": 13, "3 eV": 7.3, "5 eV": 4.3}, "plasmonic_quality_−ε1/ε2_at_633_nm": 0.71, "colour_CIELAB": {"L*": 83, "a*": 0, "b*": 8, "C*": 8}, "sunlight_absorbed_by_an_opaque_piece_percent": 33, "daylight_through_a_10_nm_film_percent": 34, "width_of_hyperbolic_range_eV": 0.0, "absorption_of_a_small_sphere_in_water_um2_per_um3": {"400 to 700 nm": 26, "700 to 1350 nm": 4.9}, "mean_interband_ε2_from_800_to_2500_nm": 40}, "ground_state": {"method": "r²SCAN", "program": "dft", "energy_above_hull_meV_per_atom": 62, "magnetic_order": "none"}, "notes_on_the_results": {"notes": ["The free electrons' plasma energy is 4.53 eV (5.1 across c and 3.2 along c). The plasmon is given for light polarised across c, where the crystal conducts best. That polarisation's ε₁ first rises through zero at 6.17 eV, but with an ε₂ of 3.7 that is too damped to count as a plasmon. With such a loss a zero counts only if its width is under a fifth of its energy, and this one's width is 2.85 eV. The lowest zero that is sharp, or has little loss, is the plasmon at 12.61 eV.", "Up to 8 eV, the mean ε₂ of the transitions between bands has a local peak of 4.9 at 7.1 eV. For light polarised across c, the ε₂ of the transitions between bands is already over 1 at 0.3 eV, the lowest energy that is looked at, so no onset is given. A clear window, in which it stays under 1 just above the plasmon, is looked for only where the plasmon lies under 5 eV.", "At 633 nm, depending on the polarisation, it reflects 63% across c and 69% along c, a contrast of 5 points by the unrounded values.", "The absorption of a small sphere of it in water has no strong, clear peak between 0.5 and 5 eV, but rises to 96 μm² per μm³ by 5 eV. The sphere's plasmon needs ε₁ near −3.5 and a small ε₂.", "From 5.49 eV to 6.17 eV, ε₁ is negative for one polarisation and positive for another, and that is the widest of several such stretches. But to count as hyperbolic it has to be larger in size than ε₂ in both, and no such range is 0.05 eV wide. Within that stretch it comes nearest at 5.62 eV, where ε is −0.44 + 4.1i across c and 0.41 + 3.6i along c.", "The remaining notes are on the crystal's structure and ground state.", "Another structure of this formula, one from Alexandria in space group Fddd, lies 31 meV per atom below the crystal."]}, "run_times": {"this_property": ["r²SCAN single point with independent-particle optics (10 atoms, 384 k-points, 192-point k-mesh for the optics, 159 bands, k·p interpolation between the k-points): 65 s on 4 vCPUs (AMD EPYC)."]}}